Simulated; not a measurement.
{"formula": "V2CrRh", "space_group": "P4/mmm", "property": "electric field gradients and quadrupole couplings", "method": {"name": "r²SCAN", "program": "dft", "known_error": "In our tests on 74 crystals, none a known magnet or with a U, 83 quadrupole couplings lay typically 10% from the measured ones, but small ones can be far off, and in four salts with nearly degenerate d orbitals Fe's Mössbauer splittings were mostly 1.6 to 3 times too large."}, "notes": ["The gradients are for atoms at rest. Vzz is the tensor's principal value of largest size. A coupling is the size of eQVzz/h, for the isotope's tabulated quadrupole moment Q (Stone, IAEA, INDC(NDS)-0833, 2021).", "The gradients are those of the magnetic state, whose order, uneven filling of the orbitals or slight distortion can give a site a gradient or an asymmetry that the structure's symmetry forbids. Where it makes a site's atoms differ, the largest is given. An NQR line leaves out the hyperfine field of that order, which would split it.", "The remaining notes are on the crystal's structure and ground state.", "r²SCAN puts the magnetic metals Cr, Fe and Co too low in energy beside many of their compounds, so one that has been made can seem unstable, most of all where that element is among its competing phases.", "r²SCAN can give a metal moments that are too large, or that the real one lacks, and can choose the wrong order."], "caution": "Some of these results are doubtful; see the notes after them.", "structure": {"cell": {"a": 2.954, "c": 6.023}, "sites": [["V", "2g", 0, 0, 0.2362], ["Cr", "1c", 0.5, 0.5, 0], ["Rh", "1d", 0.5, 0.5, 0.5]], "relaxed_in": "r²SCAN", "starting_structure": "a calculated one from the Alexandria database"}, "values": {"sites": {"V": {"Vzz_1e21_V_per_m2": 0.35, "asymmetry": 0.0, "Vzz_axis": "along c", "isotope": "51V", "quadrupole_coupling_size_MHz": 0.435, "highest_NQR_line_MHz": 0.093}, "Cr": {"Vzz_1e21_V_per_m2": 2.2, "asymmetry": 0.0, "isotope": "53Cr", "quadrupole_coupling_size_MHz": 7.98, "highest_NQR_line_MHz": 3.99}, "Rh": {"Vzz_1e21_V_per_m2": -3.49, "asymmetry": 0.0}}}, "ground_state": {"method": "r²SCAN", "program": "dft", "energy_above_hull_meV_per_atom": 51, "magnetic_order": "ferrimagnetic"}, "notes_on_the_results": {"notes": ["By Löwdin's projections, V's d orbitals hold 3.86 electrons, and dxy + dx²−y² − (dxz + dyz)/2 − dz² is +0.05, with z along the axis of Vzz. These counts move charge from anions to cations, so they compare only between sites with like neighbours, and to about 0.03 electron. A positive imbalance makes Vzz more positive, but uneven p orbitals, which aren't counted, often outweigh it.", "At Cr and Rh, a coarser mesh of k-points may change the gradient by up to a quarter, or by 0.04 × 10²¹ V/m² where it is small.", "The remaining notes are on the crystal's structure and ground state.", "Against the structure on which the magnetic orders were first compared, the lowest one's relaxation strains the crystal by up to 1.2% and shifts atoms by up to 0.05 Å."]}, "run_times": {"this_property": ["r²SCAN single point with electric field gradients, 2 runs (4 atoms, spin-polarised): 37 s (7,200 k-points) and 87 s (18,772 k-points) on 16 vCPUs (AMD EPYC).", "r²SCAN single point (4 atoms, 3,872 k-points, spin-polarised): 71 s on 4 vCPUs (AMD EPYC).", "Together these used 38 vCPU-minutes."]}}